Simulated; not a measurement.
{"material": "amorphous Ta₁O₁.₅₂N₀.₆₅ on monolayer WS₂", "family": "amorphous insulators on monolayer channels", "design": {"channel": "WS2", "host": "Ta", "guest": null, "share": 0.1, "nitrogen": 0.3}, "what": "one periodic stack of amorphous Ta₁O₁.₅₂N₀.₆₅ and monolayer WS₂, with two interfaces", "formula": "Ta35W12H8N23O57S24", "method": "A stack is periodic, with one perfect trigonal prismatic sheet of 12 formula units between the two faces of a film of the insulator. The film was melted and quenched alone by the learned potential PET-MAD, with every mass set to 25 u, and four hydrogens on each face, which extra anions balance (two H₂O in an oxide). Restraints kept it within 21 Å, the anions apart, and each hydrogen on an anion near its face. That potential, with D3's dispersion, laid the sheet on the film and set the stack's height. Then r²SCAN+rVV10 relaxed its atoms for up to about eight steps at Γ, and r²SCAN at one other k-point lined up the sheet and the film's middle by the potentials at their atoms. The insulator's edges are medians over 6 cells of the glass alone, which PET-MAD quenched and r²SCAN relaxed. They are from PBE0 with 1/ε∞ of exact exchange, in one snapshot of PET-MAD's zero-point and 300 K vibrations. The sheet is cut from the 2H crystal, as r²SCAN+rVV10 relaxes that. Its edges are the free sheet's in HSE06, each moved as spin–orbit coupling moves r²SCAN's. The code is our DFT code, but for the crystal, the spin–orbit shifts and the glass's ε∞, which are VASP's.", "check_against_measurements": {"summary": "This method failed its check, against 20 barriers for holes by photoemission on MoS₂ and WS₂ of one or more layers. A change of insulator was 1.31 eV off (root mean square), where 0.5 was allowed and predicting no change gives 1.28. The values were 1.0 eV off, and the worst, one each of TiO₂ and ZnO, 2.5 eV. Three changes of channel on silica were 0.95 eV off, against 0.57. Six conduction edges by internal photoemission were from 0.4 eV too low to 1.4 eV too high. These figures are from before hydrogen was tethered to the anions in the melt. The channel's gap, which the barrier for electrons subtracts, is unchecked, as are the density, the permittivity and the bonds.", "properties": {}}, "caveats": ["The barriers rest on the dipoles of the film's faces, which the potential and the assumed amount of hydrogen set, and the standard errors leave that out. The potential feels no long-range field, and nothing keeps a film unpolarised. So a stack's barriers are for the film's middle, between faces whose own can differ by 2 eV. An insulator that is grown on a sheet may meet it quite differently, and its screening of the sheet's gap isn't included.", "A stack has a gap if r²SCAN gives it over 0.3 eV at its one k-point. The others are averaged in, and the mean is unsound if they are the majority.", "By our own rule, a cell is partly crystallised if its cations' strongest Bragg peak is over half a perfect crystal's. Glassy ones have 0.15 to 0.4 of it, and some lie between.", "The hybrid's gaps of these glasses can miss those of real films by about 2 eV either way. Silica's is 9.9 eV against a measured 8.9 (Afanas'ev and Stesmans, 2000).", "The quick quench leaves defects in some films, such as molecules of water, or silicon with under four anions."], "this_stack": {"electron_barrier_ev": 0.334, "hole_barrier_ev": 1.391, "r2scan_gap_at_one_k_point_ev": 1.824}, "mean_of_all_stacks": {"electron_barrier_ev": 0.352, "hole_barrier_ev": 1.37, "percent_with_a_gap": 93.75}, "partly_crystallised": false, "strongest_bragg_peak_of_the_cations": 0.212, "closest_pair_across_without_hydrogen": {"atoms": "S–O", "angstrom": 3.02}, "hydrogens_on_no_anion": 0, "oxygens_with_two_or_more_hydrogens": 0, "quench_ps": 13.8, "structure_from_learned_potential": {"lattice_angstrom": [[10.97, 0.0, 0.0], [-5.485, 9.5, 0.0], [0.0, 0.0, 26.195]], "sites_fractional": [["W", 0.1522, 0.6268, 0.0618], ["S", 0.8187, 0.2909, 0.0052], ["S", 0.8203, 0.2947, 0.1235], ["W", 0.319, 0.9598, 0.0629], ["S", 0.9845, 0.6266, 0.0031], ["S", 0.987, 0.627, 0.1223], ["W", 0.1527, 0.1266, 0.0636], ["S", 0.8191, 0.7942, 0.0036], ["S", 0.8189, 0.7929, 0.1228], ["W", 0.3198, 0.46, 0.0623], ["S", 0.9858, 0.1259, 0.0045], ["S", 0.9861, 0.1271, 0.1236], ["W", 0.4858, 0.7933, 0.0627], ["S", 0.1503, 0.4577, 0.0028], ["S", 0.1544, 0.4623, 0.1214], ["W", 0.4858, 0.2935, 0.0633], ["S", 0.1527, 0.9604, 0.0035], ["S", 0.153, 0.9595, 0.1229], ["W", 0.6521, 0.6264, 0.0629], ["S", 0.3189, 0.2922, 0.0033], ["S", 0.3193, 0.2946, 0.1226], ["W", 0.8192, 0.9601, 0.0638], ["S", 0.4864, 0.6274, 0.0029], ["S", 0.4851, 0.6269, 0.1223], ["W", 0.6521, 0.1261, 0.0643], ["S", 0.32, 0.7944, 0.0026], ["S", 0.3179, 0.7917, 0.1213], ["W", 0.8194, 0.46, 0.0633], ["S", 0.4869, 0.1269, 0.0039], ["S", 0.4844, 0.1263, 0.1231], ["W", 0.9859, 0.7934, 0.063], ["S", 0.6531, 0.4597, 0.0034], ["S", 0.6529, 0.4607, 0.1228], ["W", 0.9859, 0.2925, 0.0638], ["S", 0.6537, 0.9614, 0.004], ["S", 0.6511, 0.9588, 0.1232], ["O", 0.8982, 0.3398, 0.8065], ["Ta", 0.0667, 0.5431, 0.6176], ["O", 0.2362, 0.6372, 0.4652], ["Ta", 0.1493, 0.9354, 0.4618], ["O", 0.9257, 0.1307, 0.4143], ["Ta", 0.8177, 0.6705, 0.8031], ["Ta", 0.4114, 0.9872, 0.7839], ["O", 0.1094, 0.0816, 0.3481], ["O", 0.6591, 0.0956, 0.3834], ["O", 0.5544, 0.1788, 0.7916], ["Ta", 0.7268, 0.1588, 0.3171], ["O", 0.9762, 0.9145, 0.4337], ["O", 0.9077, 0.3396, 0.3169], ["O", 0.4317, 0.412, 0.4758], ["O", 0.7506, 0.548, 0.3779], ["N", 0.4378, 0.6939, 0.6869], ["O", 0.9496, 0.195, 0.8917], ["Ta", 0.9675, 0.3666, 0.8728], ["Ta", 0.7179, 0.2102, 0.6409], ["O", 0.1043, 0.4, 0.6379], ["O", 0.3565, 0.8954, 0.2258], ["O", 0.6347, 0.561, 0.5615], ["N", 0.2755, 0.3133, 0.6706], ["Ta", 0.117, 0.8775, 0.5885], ["N", 0.1529, 0.5164, 0.871], ["O", 0.9647, 0.897, 0.5709], ["Ta", 0.4311, 0.8136, 0.2723], ["Ta", 0.4069, 0.8436, 0.6591], ["Ta", 0.2372, 0.2557, 0.3863], ["O", 0.868, 0.393, 0.6064], ["Ta", 0.9837, 0.2614, 0.4706], ["O", 0.581, 0.2625, 0.4192], ["O", 0.223, 0.8663, 0.4124], ["Ta", 0.5676, 0.7662, 0.7558], ["O", 0.9708, 0.6916, 0.4531], ["Ta", 0.3726, 0.2278, 0.5051], ["O", 0.8637, 0.6586, 0.8733], ["N", 0.5845, 0.7753, 0.2549], ["O", 0.7364, 0.8257, 0.7118], ["O", 0.3384, 0.8431, 0.8362], ["O", 0.3761, 0.2927, 0.5728], ["N", 0.7437, 0.4917, 0.774], ["N", 0.1745, 0.8113, 0.5204], ["O", 0.1502, 0.6006, 0.3587], ["Ta", 0.0625, 0.2278, 0.6796], ["Ta", 0.5485, 0.3483, 0.7694], ["Ta", 0.1085, 0.7616, 0.7069], ["Ta", 0.9208, 0.0075, 0.365], ["O", 0.7728, 0.6335, 0.6457], ["O", 0.8483, 0.4177, 0.906], ["N", 0.708, 0.8284, 0.6019], ["O", 0.2059, 0.0464, 0.5289], ["Ta", 0.5935, 0.3669, 0.3638], ["N", 0.9869, 0.803, 0.7672], ["N", 0.3156, 0.8919, 0.7224], ["O", 0.7983, 0.8091, 0.364], ["Ta", 0.8516, 0.0232, 0.5711], ["N", 0.9507, 0.0618, 0.6394], ["N", 0.6115, 0.3125, 0.6257], ["Ta", 0.9704, 0.411, 0.7395], ["Ta", 0.6376, 0.7242, 0.537], ["Ta", 0.0827, 0.0013, 0.7877], ["O", 0.6148, 0.0359, 0.2688], ["O", 0.0595, 0.1165, 0.74], ["N", 0.4196, 0.8548, 0.3415], ["N", 0.3843, 0.6215, 0.7841], ["N", 0.4436, 0.6613, 0.5223], ["Ta", 0.7565, 0.5024, 0.5917], ["Ta", 0.8385, 0.8299, 0.6541], ["Ta", 0.8224, 0.7094, 0.4205], ["N", 0.179, 0.3526, 0.4416], ["O", 0.6903, 0.6744, 0.4675], ["N", 0.4602, 0.912, 0.4664], ["O", 0.762, 0.913, 0.5103], ["Ta", 0.5965, 0.1079, 0.4527], ["O", 0.802, 0.4858, 0.5204], ["O", 0.0016, 0.0056, 0.8457], ["O", 0.5602, 0.9247, 0.7721], ["O", 0.7674, 0.1656, 0.481], ["O", 0.9799, 0.4271, 0.4761], ["N", 0.4174, 0.3539, 0.3586], ["O", 0.5069, 0.1733, 0.5063], ["O", 0.4285, 0.8594, 0.5855], ["Ta", 0.3503, 0.5325, 0.4615], ["O", 0.9808, 0.5549, 0.6904], ["O", 0.2697, 0.0404, 0.801], ["O", 0.8455, 0.0645, 0.3145], ["N", 0.9737, 0.6518, 0.5827], ["N", 0.0368, 0.8514, 0.664], ["O", 0.1498, 0.5694, 0.5528], ["Ta", 0.1067, 0.4578, 0.3052], ["N", 0.8624, 0.2551, 0.6951], ["O", 0.4559, 0.2344, 0.7109], ["O", 0.4887, 0.4798, 0.7388], ["N", 0.1375, 0.4027, 0.7375], ["O", 0.1038, 0.6277, 0.7726], ["Ta", 0.3511, 0.7857, 0.519], ["O", 0.2918, 0.042, 0.6236], ["O", 0.1664, 0.3462, 0.3342], ["Ta", 0.3356, 0.4909, 0.7126], ["O", 0.0618, 0.4036, 0.2349], ["O", 0.4167, 0.6388, 0.4039], ["N", 0.2026, 0.7393, 0.6426], ["O", 0.7486, 0.1151, 0.5867], ["O", 0.4486, 0.3447, 0.8294], ["O", 0.0018, 0.1835, 0.5311], ["O", 0.6338, 0.2767, 0.3123], ["O", 0.2812, 0.6253, 0.2723], ["O", 0.5654, 0.0346, 0.6663], ["Ta", 0.3041, 0.7493, 0.3939], ["Ta", 0.0028, 0.5956, 0.5104], ["N", 0.2612, 0.1334, 0.4393], ["Ta", 0.2462, 0.648, 0.8182], ["O", 0.6818, 0.7272, 0.8038], ["Ta", 0.3962, 0.2319, 0.6401], ["H", 0.5733, 0.6784, 0.253], ["H", 0.4171, 0.9913, 0.2152], ["H", 0.6866, 0.8514, 0.2544], ["H", 0.1276, 0.4548, 0.2079], ["H", 0.9672, 0.1207, 0.8781], ["H", 0.8476, 0.5057, 0.9004], ["H", 0.9056, 0.7401, 0.8953], ["H", 0.4185, 0.2722, 0.8548]]}, "structure_after_r2scan": {"lattice_angstrom": [[10.97, 0.0, 0.0], [-5.485, 9.5, 0.0], [0.0, 0.0, 26.195]], "sites_fractional": [["W", 0.2109, 0.6133, 0.0651], ["S", 0.8779, 0.2794, 0.0065], ["S", 0.8774, 0.2792, 0.1259], ["W", 0.3772, 0.9459, 0.0654], ["S", 0.0435, 0.6124, 0.0055], ["S", 0.0448, 0.6133, 0.1254], ["W", 0.2106, 0.1127, 0.0652], ["S", 0.8773, 0.7794, 0.0055], ["S", 0.8778, 0.7798, 0.1253], ["W", 0.3784, 0.4464, 0.0651], ["S", 0.0441, 0.1129, 0.0055], ["S", 0.0443, 0.1125, 0.1256], ["W", 0.5441, 0.7794, 0.0653], ["S", 0.2104, 0.4456, 0.0055], ["S", 0.2123, 0.4472, 0.1245], ["W", 0.5441, 0.2793, 0.0657], ["S", 0.2107, 0.946, 0.0052], ["S", 0.2104, 0.9463, 0.125], ["W", 0.7105, 0.6129, 0.0657], ["S", 0.378, 0.2793, 0.0054], ["S", 0.3772, 0.2795, 0.1253], ["W", 0.8777, 0.9465, 0.0654], ["S", 0.5447, 0.6132, 0.0053], ["S", 0.5439, 0.6129, 0.1254], ["W", 0.7108, 0.1126, 0.0658], ["S", 0.3776, 0.7797, 0.0052], ["S", 0.3774, 0.7793, 0.1251], ["W", 0.8775, 0.4461, 0.0658], ["S", 0.5445, 0.113, 0.0057], ["S", 0.5434, 0.1122, 0.1256], ["W", 0.0443, 0.7795, 0.0653], ["S", 0.7104, 0.4463, 0.0062], ["S", 0.7106, 0.4462, 0.1257], ["W", 0.0441, 0.2789, 0.0658], ["S", 0.711, 0.9466, 0.0056], ["S", 0.7107, 0.9458, 0.1255], ["O", 0.8892, 0.3333, 0.8087], ["Ta", 0.0404, 0.533, 0.6154], ["O", 0.2273, 0.6483, 0.4655], ["Ta", 0.1306, 0.9375, 0.46], ["O", 0.9186, 0.1471, 0.415], ["Ta", 0.8021, 0.664, 0.8018], ["Ta", 0.3901, 0.984, 0.7832], ["O", 0.0909, 0.0935, 0.3463], ["O", 0.6482, 0.1153, 0.3827], ["O", 0.5355, 0.1746, 0.7905], ["Ta", 0.7091, 0.1726, 0.3147], ["O", 0.9594, 0.9251, 0.4312], ["O", 0.8888, 0.3549, 0.3084], ["O", 0.419, 0.4187, 0.4752], ["O", 0.7302, 0.5575, 0.3791], ["N", 0.4333, 0.6991, 0.6874], ["O", 0.9539, 0.1943, 0.8951], ["Ta", 0.9589, 0.3596, 0.8745], ["Ta", 0.6884, 0.2119, 0.6415], ["O", 0.0607, 0.3752, 0.6323], ["O", 0.3309, 0.9218, 0.2292], ["O", 0.6217, 0.5716, 0.5596], ["N", 0.2633, 0.3203, 0.6691], ["Ta", 0.0981, 0.8807, 0.5854], ["N", 0.1408, 0.5172, 0.8705], ["O", 0.9509, 0.9044, 0.5671], ["Ta", 0.4057, 0.8286, 0.2698], ["Ta", 0.3883, 0.8394, 0.6584], ["Ta", 0.216, 0.265, 0.3868], ["O", 0.8376, 0.3946, 0.6082], ["Ta", 0.9708, 0.2777, 0.4703], ["O", 0.5531, 0.2682, 0.4195], ["O", 0.2092, 0.8716, 0.4124], ["Ta", 0.5578, 0.7703, 0.7562], ["O", 0.9524, 0.7076, 0.4543], ["Ta", 0.3576, 0.2327, 0.5035], ["O", 0.8526, 0.6478, 0.8708], ["N", 0.5548, 0.7875, 0.2481], ["O", 0.7249, 0.8382, 0.7126], ["O", 0.3192, 0.8422, 0.8363], ["O", 0.3507, 0.2921, 0.5713], ["N", 0.7315, 0.4859, 0.7712], ["N", 0.158, 0.8105, 0.5201], ["O", 0.1366, 0.6095, 0.3577], ["Ta", 0.0616, 0.2342, 0.6782], ["Ta", 0.5319, 0.3436, 0.7672], ["Ta", 0.0869, 0.755, 0.7056], ["Ta", 0.904, 0.0203, 0.3645], ["O", 0.7559, 0.6399, 0.6454], ["O", 0.8387, 0.406, 0.9099], ["N", 0.6954, 0.8346, 0.603], ["O", 0.195, 0.0469, 0.5265], ["Ta", 0.5727, 0.3772, 0.3645], ["N", 0.9676, 0.7977, 0.7636], ["N", 0.2954, 0.8831, 0.7222], ["O", 0.7779, 0.8217, 0.3634], ["Ta", 0.841, 0.0375, 0.5715], ["N", 0.9386, 0.0611, 0.6396], ["N", 0.586, 0.3195, 0.6246], ["Ta", 0.9423, 0.4084, 0.7404], ["Ta", 0.6232, 0.736, 0.5373], ["Ta", 0.0631, 0.9959, 0.7863], ["O", 0.5952, 0.05, 0.2669], ["O", 0.0487, 0.1173, 0.7396], ["N", 0.406, 0.8633, 0.3405], ["N", 0.3654, 0.6185, 0.7824], ["N", 0.4278, 0.6708, 0.5232], ["Ta", 0.7382, 0.5105, 0.5921], ["Ta", 0.8263, 0.8405, 0.6546], ["Ta", 0.8023, 0.7224, 0.4197], ["N", 0.1668, 0.3666, 0.4437], ["O", 0.6685, 0.6875, 0.4665], ["N", 0.4522, 0.9243, 0.465], ["O", 0.7482, 0.9258, 0.5118], ["Ta", 0.5849, 0.1219, 0.4522], ["O", 0.7846, 0.4884, 0.5201], ["O", 0.9767, 0.992, 0.8438], ["O", 0.545, 0.9237, 0.774], ["O", 0.7544, 0.1785, 0.4815], ["O", 0.9584, 0.4402, 0.4654], ["N", 0.3955, 0.3644, 0.3594], ["O", 0.4945, 0.1813, 0.5074], ["O", 0.4101, 0.8644, 0.585], ["Ta", 0.3426, 0.5429, 0.4617], ["O", 0.9586, 0.5515, 0.6897], ["O", 0.2507, 0.0368, 0.8005], ["O", 0.8286, 0.0812, 0.315], ["N", 0.9586, 0.6542, 0.5823], ["N", 0.0229, 0.8474, 0.661], ["O", 0.1045, 0.5399, 0.5487], ["Ta", 0.0891, 0.4662, 0.3026], ["N", 0.814, 0.2576, 0.6995], ["O", 0.4314, 0.2283, 0.71], ["O", 0.4733, 0.4769, 0.7375], ["N", 0.1151, 0.4035, 0.7315], ["O", 0.0803, 0.6229, 0.7736], ["Ta", 0.3406, 0.7995, 0.5168], ["O", 0.2699, 0.0422, 0.622], ["O", 0.1436, 0.3588, 0.3378], ["Ta", 0.3238, 0.5015, 0.7157], ["O", 0.0757, 0.3944, 0.2348], ["O", 0.4053, 0.6496, 0.4036], ["N", 0.1868, 0.7177, 0.6449], ["O", 0.7322, 0.1195, 0.5891], ["O", 0.4396, 0.3483, 0.8279], ["O", 0.985, 0.1972, 0.5318], ["O", 0.6129, 0.2879, 0.3131], ["O", 0.2532, 0.6431, 0.2689], ["O", 0.5348, 0.0365, 0.6656], ["Ta", 0.2913, 0.7537, 0.3923], ["Ta", 0.982, 0.5974, 0.5081], ["N", 0.2391, 0.1393, 0.4387], ["Ta", 0.2274, 0.648, 0.8175], ["O", 0.665, 0.7197, 0.8029], ["Ta", 0.3767, 0.2331, 0.6382], ["H", 0.5463, 0.6914, 0.2497], ["H", 0.3906, 0.0208, 0.2226], ["H", 0.656, 0.864, 0.243], ["H", 0.1484, 0.4461, 0.21], ["H", 0.9613, 0.1165, 0.8788], ["H", 0.8361, 0.492, 0.902], ["H", 0.8898, 0.728, 0.8936], ["H", 0.409, 0.2777, 0.8541]]}, "definitions": "The barrier for holes is the channel's valence edge less the insulator's, and that for electrons is the insulator's conduction edge less the channel's. By our own rule, the glass's valence edge passes over one filled level for every 20 anions, which in oxides usually puts it 0.2 to 0.7 eV under the highest, and with nitrogen can put it further. Its conduction edge passes over up to as many empty levels that are spread over fewer than ten atoms.", "run_times": ["r²SCAN and HSE06 on the channel in our DFT code, 2 runs (3 to 12 atoms): 22 to 28 s each on 16 vCPUs (AMD EPYC, Intel Xeon).", "melt, quench and vibrations of the glass with PET-MAD, 6 runs (98 atoms): 1,614 to 2,679 s each on 4 vCPUs (AMD EPYC).", "r²SCAN relaxation of the glass in our DFT code, 6 runs (98 atoms): 198 to 735 s each on 16 vCPUs (AMD EPYC, Intel Xeon).", "levels of the glass in our DFT code, once with HSE06 and twice with dielectric-dependent PBE0, 6 runs (98 atoms): 195 to 745 s each on 16 vCPUs (AMD EPYC, Intel Xeon).", "melt and quench of the film with PET-MAD, 16 runs (123 atoms): 758 to 1,588 s each on 4 vCPUs (AMD EPYC, Intel Xeon).", "relaxation of the sheet on the film with PET-MAD and D3, 16 runs (159 atoms): 394 to 850 s each on 4 vCPUs (AMD EPYC).", "r²SCAN+rVV10 relaxation of the stack in our DFT code, 16 runs (159 atoms): 65 to 142 s each on 16 vCPUs (AMD EPYC, Intel Xeon)."]}